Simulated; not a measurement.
{"formula": "ScRhIrSi2", "space_group": "I-4m2", "property": "phonon-limited electrical resistivity", "method": {"name": "Harmonic phonons and their coupling to the electrons by linear response in r²SCAN, without spin–orbit coupling, and then the Boltzmann equation, whose result our own script scales to the converged plasma energy", "program": "dft", "known_error": "In our tests it gave 0.35 to 1.6 times the measured resistivities of 37 compounds, and typically 0.85 times."}, "notes": ["Rh and Ir are ordered here on sites with like surroundings, over which a real sample may mix them at random. The resistivity is the ordered model's. Scattering by disorder is left out, and can far outweigh the phonons', so the disordered alloy's may be many times higher.", "The mesh of phonons stands for a supercell 11 Å wide. The electrons' smearing of 0.4 eV, with which the phonons were calculated, can hide a weak charge-density wave. For the sums over the Fermi surface, the phonons and their coupling were interpolated onto a much denser mesh.", "The resistivity that is given without an axis is the inverse of the conductivity's mean over directions, the mean free path is a mean too, and the plasma energy a root mean square.", "Spin–orbit coupling is left out, which may matter with Ir.", "In our tests on 20 superconductors, λ in r²SCAN was typically 1.5 times the value inferred from experiment."], "caution": "Some of these results are doubtful; see the notes after them.", "values": {"resistivity_300K_microohm_cm": 20, "resistivity_by_axis_300K_microohm_cm": {"a": 27, "c": 13}, "resistivity_rise_300K_percent_per_K": 0.38, "resistivity_77K_microohm_cm": 2.8, "resistivity_of_8nm_wire_along_best_of_three_axes_300K_microohm_cm": 23, "current_weighted_mean_free_path_300K_nm": 8.5, "drude_lifetime_300K_fs": 12, "electronic_thermal_conductivity_by_wiedemann_franz_300K_W_per_m_K": 37, "plasma_energy_eV": 4.5, "plasma_energy_by_axis_eV": {"a": 3.9, "c": 5.5}, "root_mean_square_fermi_speed_1e6_m_per_s": 0.53, "states_of_both_spins_at_fermi_level_per_eV_per_atom": 0.43, "electron_phonon_coupling_lambda": 0.35, "transport_electron_phonon_coupling": 0.38, "phonon_energy_below_which_half_of_the_transport_coupling_lies_meV": 18, "phonon_energy_below_which_half_of_the_resistivity_at_77K_lies_meV": 16}, "structure": {"cell": {"a": 3.987, "c": 9.75}, "sites": [["Sc", "2a", 0, 0, 0], ["Rh", "2c", 0, 0.5, 0.25], ["Ir", "2d", 0, 0.5, 0.75], ["Si", "4e", 0, 0, 0.3803]], "relaxed_in": "r²SCAN", "starting_structure": "a calculated one from the Open Quantum Materials Database"}, "ground_state": {"method": "r²SCAN", "program": "dft", "energy_above_hull_meV_per_atom": 0, "magnetic_order": "none"}, "notes_on_the_results": {"notes": ["The density of states is averaged over much less than 0.1 eV, and a mean over that range differs from it.", "In μΩ cm, the resistivity is 1207 times the transport coupling, λ_tr, over the square of the plasma energy in eV, times 0.93 for how fully 300 K excites the phonons, and times 0.93 for the rest: the current favours the states that scatter least, and the bands change within kT of the Fermi level. The rise with temperature and the value at 77 K are by Ziman's formula, which at 77 K lay 10 to 80% above the full Boltzmann equation in our tests.", "The wire is a square one along c, the best of three directions at right angles, whose walls scatter every electron diffusely. Wires in other directions may differ: in our two tests on cubic metals, they gave up to 7% more in NiAl, and about twice as much in ReO₃.", "The mean free path isn't scaled to the converged plasma energy, and its convergence with the mesh for the Fermi surface wasn't checked. With an eighth of the points on the mesh for the Fermi surface, the resistivity comes out 1% lower, and the wire's differs by under 1%. The full mesh's density of states is within 3% of the converged one. The phonons' own mesh wasn't refined. At q = (0.5, 0, 0.5) in the reciprocal axes of the cell that is given, where a distortion would double the primitive cell, the phonons are merely interpolated, so an instability there could be missed."]}, "run_times": {"this_property": ["r²SCAN single point, 2 runs (5 atoms): 5 s (128 k-points) and 13 s (1,125 k-points) on 4 vCPUs (Intel Xeon).", "r²SCAN relaxation (5 atoms, 512 k-points, 5 steps): 15 s on 4 vCPUs (Intel Xeon).", "r²SCAN DFPT electron–phonon coupling with its ground state, Boltzmann resistivity and Eliashberg equations (5 atoms, 432 k-points, 16-point q-mesh, 8,192-point fine k- and q-mesh): 46 min on 16 vCPUs (Intel Xeon).", "Together these used 12 vCPU-hours."]}}